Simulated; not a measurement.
{"formula": "BaHfGe2O7", "space_group": "C2", "property": "large polarons", "method": {"name": "r²SCAN, by Fröhlich's model and Feynman's solution of it, from the band masses, the Born charges and the vibrations at Γ", "program": "dft", "known_error": "In our tests on six simple semiconductors and halides, the electrons' coupling lay within 20% of the value that follows from measurements in five (listed by Devreese, arXiv:cond-mat/0004497) and was half of it in CuCl (whose measured phonon we took from memory), and holes, edges of d or f bands and compounds of Pb, Bi or Po weren't tested."}, "notes": ["Spin–orbit coupling is left out. Where an edge is made of the levels of Hf, other than s levels, it can change that carrier's mass severalfold, and the other values change with the mass.", "Masses are in electron masses, at the polar phonons' energy from each band edge, and α is the Fröhlich coupling. The model leaves out short-range forces, which can trap a carrier whatever its α.", "Here k is in the reciprocal vectors of the cell that is given.", "The remaining notes are on the crystal's structure and ground state.", "The gap in r²SCAN is typically 20 to 30% too narrow, by our tests."], "caution": "Some of these results are doubtful; see the notes after them.", "values": {"electron_frohlich_coupling": 2.41, "electron_polaron_binding_meV": 132, "electron_polaron_mass_m_e": 0.71, "hole_frohlich_coupling": 5.88, "hole_polaron_binding_meV": null, "hole_polaron_mass_m_e": null, "mean_longitudinal_polar_phonon_meV": 53}, "structure": {"cell": {"a": 7.376, "b": 8.92, "c": 4.867, "beta": 99.07}, "sites": [["Ba", "2a", 0, 0, 0], ["Hf", "2a", 0, 0.5867, 0], ["Ge", "4c", 0.2142, 0.2646, 0.4328], ["O", "2b", 0, 0.1857, 0.5], ["O", "4c", 0.1346, 0.7647, 0.2578], ["O", "4c", 0.1658, 0.4292, 0.2378], ["O", "4c", 0.2045, 0.6263, 0.7727]], "relaxed_in": "r²SCAN", "starting_structure": "a calculated one from the Alexandria database"}, "ground_state": {"method": "r²SCAN", "program": "dft", "energy_above_hull_meV_per_atom": 49, "magnetic_order": "none"}, "notes_on_the_results": {"notes": ["ε∞ is 3.48 and ε₀ is 13.2, and 1/ε∞ − 1/ε₀, as a mean over directions, is 0.210. The longitudinal polar modes that screen most lie between 24 and 107 meV. One mean stands for them only roughly.", "Electrons, at Γ: the conductivity mass is 0.44, and α uses ⟨√m⟩² = 0.44. Summed over the polar modes, α is 2.41, and with a mean phonon of 53 meV the length √(ħ/2mω) is 12.8 Å. The polaron is bound by 132 meV, and its mass is 0.71.", "Holes, at the zone-boundary point k = (0, 1, 0.5): the conductivity mass is 2.0, and α uses ⟨√m⟩² = 2.4. Summed over the polar modes, α is 5.88, and with a mean phonon of 51 meV the length √(ħ/2mω) is 5.6 Å. The polaron is bound by 335 meV, and its mass is 34. With the band's anisotropy, the coupling is taken to add to the polaron's mass as α = 7.24 would in a round band. By direction and band, the masses run from about 1.1 to 10 or more, so one mass stands for them only roughly. The polaron's binding and mass count as no value, since so strongly coupled a carrier may well trap itself and hop, which a large polaron's model doesn't describe. Another valley at Γ, 0.06 eV further from the gap, is left out."]}, "run_times": {"this_property": ["r²SCAN DFPT Γ-point phonons, permittivity and Born charges with their ground state (11 atoms, 64 k-points, further k-points of its own for the field's response): 61 s on 16 vCPUs (Intel Xeon).", "r²SCAN single point with band energies, 4 runs (11 atoms, 64 k-points): from 14 s (bands at 5 k-points) to 81 s (bands at 105 k-points) on 4 vCPUs (Intel Xeon), summing to 2.5 min.", "Together these used 26 vCPU-minutes."]}}